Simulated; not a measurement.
{"formula": "Cs2ZnV3F12", "space_group": "R-3m", "property": "plasma frequency and Fermi velocity", "method": {"name": "r²SCAN+U (U = 1 eV on V)", "program": "The DFT code and BoltzTraP2 26.3.1", "known_error": "In our tests on 28 metals, its plasma frequencies missed the measured ones by 13% in the median and were mostly too high, most of all in the magnets Fe and FeSn, at 1.7 and 2.6 times the measured."}, "notes": ["BoltzTraP2 interpolated the bands from 198 irreducible k-points. The sums over the Fermi surface are at 300 K, without spin–orbit coupling. The plasma frequency is Drude's, unscreened. All electrons are taken to have one mean free path λ, which isn't calculated. Correlations that make electrons heavier are left out.", "These figures depend on the U, and this method can leave a real Mott insulator metallic.", "These are the figures of the magnetic order that is given, and can change much with that order.", "The remaining notes are on the crystal's structure and ground state.", "r²SCAN+U can choose the wrong magnetic order, or give one to a crystal that really has none."], "caution": "Some of these results are doubtful; see the notes after them.", "structure": {"cell": {"a": 7.417, "c": 18.008}, "sites": [["Cs", "6c", 0, 0, 0.3744], ["Zn", "3a", 0, 0, 0], ["V", "9d", 0.5, 0, 0.5], ["F", "18h", 0.1305, 0.8695, 0.1863], ["F", "18h", 0.1326, 0.8674, 0.9392]], "relaxed_in": "r²SCAN+U (U = 1 eV on V)", "starting_structure": "a calculated one from the Alexandria database"}, "values": {"plasma_frequency_eV": 0.35, "rms_fermi_velocity_1e5_m_per_s": 0.6, "resistivity_times_mean_free_path_1e-16_ohm_m2": 259, "lowest_plasma_frequency_eV": 0.09, "highest_plasma_frequency_eV": 0.42, "resistivity_times_mean_free_path_along_best_axis_1e-16_ohm_m2": 177, "resistivity_times_mean_free_path_along_worst_axis_1e-16_ohm_m2": null, "spin_polarisation_of_current_percent": 100}, "ground_state": {"method": "r²SCAN+U", "program": "dft", "energy_above_hull_meV_per_atom": 4, "magnetic_order": "ferromagnetic", "kind_of_order_is_decided_in_this_method": false}, "notes_on_the_results": {"notes": ["The plasma frequency is 0.42 eV in the ab plane and 0.09 along c, with a root mean square of 0.35.", "The resistivity times λ is 177 × 10⁻¹⁶ Ω m² in the ab plane and 3200 along c, with a harmonic mean of 259. A product of over 999 isn't given as a value, since it is only rough, and the k-mesh's noise can make it far too low.", "The mean plasma frequency is 0.35 eV for the majority spin and 0.00 eV for the minority spin, which add in squares. In these sums the two spins have 0.20 and 0.00 states per eV and atom. With one relaxation time, the current's spin polarisation is 100%, in favour of the majority spin.", "A plasma frequency under 0.2 eV may be mostly the k-mesh's noise.", "The remaining notes are on the crystal's structure and ground state.", "The magnetic order is undecided, since the lowest states are too close to rank with confidence.", "The ground state's Fermi level lies about 0.2 eV above a gap of about 0.5 eV, with 1 electron between them for every 18 atoms, and about 0.2 eV below a gap of about 2.2 eV, with 2 holes between them for every 18 atoms.", "The crystal comes out as a metal with its U, which suits insulators: a U favours moments, and an order of charges or orbitals that would open a gap can be missed."]}, "run_times": {"this_property": ["r²SCAN+U single point with band energies, 5 runs (18 atoms, 400 k-points, spin-polarised): from 14 s (bands at 44 k-points) to 45 s (bands at 198 k-points) on 16 vCPUs, summing to 2.7 min.", "BoltzTraP2, band interpolation and Boltzmann transport, 3 runs (18 atoms, 3 bands): from 2 s (44 irreducible k-points) to 3 s (198 irreducible k-points) on 4 vCPUs, summing to 7 s.", "Together these used 44 vCPU-minutes."]}}